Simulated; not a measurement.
{"formula": "BaSnF4", "space_group": "P4/nmm", "property": "point defect", "of": {"defect": "Y on Ba's site"}, "method": {"name": "r²SCAN+rVV10 supercell at one k-point, searched from several starting structures in PBEsol, corrected for its size, and set against HSE06's band edges", "program": "VASP 6.6.1, with our DFT code for the band edges and the permittivity, and pydefect 0.10.1 for the correction", "known_error": "Twenty donors' levels were 0.15 eV from measured ones on average, but the seven deeper than 0.1 eV were 0.4 off and the worst 1.4; formation energies were 0.5 eV off for Schottky and Frenkel pairs, nearly all in halides, and a like calculation of neutral oxygen vacancies was 0.8 eV off."}, "notes": ["Charges from +1 to −1 were calculated, in a supercell of 60 atoms whose images lie 9.6 Å apart. There, at one mean-value k-point, away from Γ, VASP relaxed eleven defect structures with PBEsol, and then, with r²SCAN+rVV10, the best at each charge that the defect held. A relaxation stops, often at its first step in the second functional, once it is predicted to gain under 4 meV more in the first or 8 meV in the second, and that gain is counted. One that runs out of steps may have up to 50 meV left. The size correction (after Kumagai and Oba) uses a static permittivity of 8 to 34 by axis.", "Only the nearest neighbours are listed, so longer bonds may be left out.", "The remaining notes are on the crystal's structure and ground state.", "The gap of a halide in r²SCAN+rVV10 is typically 25 to 35% too narrow, by our tests."], "caution": "Some of these results are doubtful; see the notes after them.", "values": {"stable_charges": null, "transition_levels": null, "formation_energy_with_fermi_level_at_valence_band_top_eV": null, "formation_energy_with_fermi_level_in_mid_gap_eV": null}, "structure": {"origin_choice": 2, "cell": {"a": 4.307, "c": 10.822}, "sites": [["Ba", "2c", 0.25, 0.25, 0.1367], ["Sn", "2c", 0.25, 0.25, 0.6199], ["F", "2a", 0.75, 0.25, 0], ["F", "2c", 0.25, 0.25, 0.8116], ["F", "4f", 0.75, 0.25, 0.3186]], "relaxed_in": "r²SCAN+rVV10", "starting_structure": "a calculated one from the Materials Project"}, "ground_state": {"method": "r²SCAN+rVV10", "program": "our DFT code", "energy_above_hull_meV_per_atom": 0, "magnetic_order": "none"}, "notes_on_the_results": {"notes": ["The band edges are HSE06's, by our DFT code, 4.4 eV apart. Aligned by the mean electrostatic potential, HSE06's valence-band top lies 0.43 eV below r²SCAN+rVV10's, and its conduction-band bottom 0.19 eV above r²SCAN+rVV10's, whose gap is 3.78 eV with the supercell's settings. These values leave out spin–orbit coupling, which narrows the ground state's gap by 0.02 eV. Unless it is said below, a deep level stays put while those edges move, so its depth changes by that edge's shift.", "The defect's levels aren't settled, since at a charge of −1 the whole cell rearranged. Started from the same rearrangement, the perfect supercell gains nothing that matters in PBEsol, so the rearrangement is the defect's own, and reaches too far for this cell.", "The study goes on without counting those runs of the defect, so none of the numbers below is settled. That leaves no calculated state at a charge of −1, though one there may be stable. It may lie far lower, so any formation energy below may be far too high, and any charge beyond those that were calculated is a guess. As the Fermi level rises through the gap, the defect's charge goes from +1 to 0. (+1/0) lies 3.83 eV above the valence-band top and 0.58 eV below the conduction-band bottom. A missing state could only deepen the donor level.", "At a charge of +1, it has 8 F at 2.19 to 3.18 Å, where Ba had 12 F at 2.61 to 3.10 Å (of which 4 F are now 3.28 to 3.51 Å away), and lies 0.3 Å off the site, and 2 F atoms have moved 0.8 Å towards the defect's site. At a charge of 0, with one unpaired electron and 54% of the atoms' spin on one Sn, it has 8 F at 2.19 to 3.16 Å, where Ba had 12 F at 2.61 to 3.10 Å (of which 4 F are now 3.35 to 3.70 Å away), and lies 0.3 Å off the site, and 3 F atoms have moved 0.8 to 1.1 Å off their sites.", "Formation energy, not settled: 0.37 eV with the Fermi level in mid-gap (−1.83 eV at the valence-band top and 2.00 eV at the conduction-band bottom), under the conditions of growth that favour the defect most, with chemical potentials, counted from the elements at 0 K, of −7.19 eV for Y and −5.69 eV for Ba, in equilibrium with elemental Sn, solid SnF₂ from the Materials Project and solid YF₃ from the Materials Project. Where the energy is below zero, the defect would form until it had moved the Fermi level.", "At a charge of 0 the defect can capture a hole from the valence-band top, which frees 3.83 eV. Its luminescence isn't settled, since its levels aren't, so these numbers are only for information. The atoms then move, by 7.3 amu^½ Å in mass-weighted distance, and give 1.32 eV to phonons, so the emission peaks at 2.51 eV. Of that relaxation, 0.42 eV is the correction for the cell's size, mostly for the ions' polarisation beyond it. The motion and its forces are only those within the cell. By the forces that set off that motion, the phonons' mean energy is 29 meV, and so the Huang–Rhys factor is 45. That makes the band 0.46 eV wide at half its height in the cold, and 0.65 eV at 300 K. The two states' parabolas cross 1.2 eV up, which is the classical barrier to capture without light. Any error in HSE06's gap passes into these energies.", "At a charge of 0 and −1 at least one starting structure didn't settle, or rearranged the whole cell, and is left out. Not every starting structure settled in the search for a distortion that traps an electron at a charge of +1, so a lower state at a charge of 0 may have been missed.", "These further numbers aren't settled. A state at a charge of −1 isn't counted, since the whole cell rearranged. If it is counted, then by r²SCAN+rVV10's own states, at +1, 0 and −1, (+1/−1) lies 0.90 eV below the conduction-band bottom. At a charge of 0 the search for a trapped electron found one that is bound by 1.15 eV, but without the electron that structure relaxes in PBEsol to 0.30 eV below the counted one at +1. The distortion that traps the electron costs 1.56 eV, so that its light would peak at 1.69 eV."]}, "run_times": {"this_property": ["Our DFT code, r²SCAN single point, 2 runs (12 atoms): 11 s (64 k-points) and 20 s (196 k-points) on 4 vCPUs (AMD EPYC).", "Our DFT code, r²SCAN single point with band energies, 5 runs (12 atoms): from 8 s (64 k-points, bands at 4 k-points) to 13 s (64 k-points, bands at 42 k-points) on 4 vCPUs (AMD EPYC), summing to 50 s.", "Our DFT code, HSE06 single point with band energies (12 atoms, 36 k-points, bands at 3 k-points): 40 s on 16 vCPUs (AMD EPYC).", "Our DFT code, r²SCAN DFPT Γ-point phonons, permittivity and Born charges with their ground state (12 atoms, 64 k-points, further k-points of its own for the field's response): 21 s on 16 vCPUs (AMD EPYC).", "pydefect, finite-size charge corrections, 20 runs: 3 to 5 s each on 4 vCPUs (AMD EPYC), summing to 65 s.", "Its runs, timed or not, include those on the perfect crystal, and any on an element, but not those behind its hull of competing phases."]}}